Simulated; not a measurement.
{"formula": "ScZr2Sb", "space_group": "Cmcm", "property": "Bader charges", "method": {"name": "r²SCAN, with Bader's analysis of the density", "program": "our DFT code", "known_error": "In our tests on over 100 crystals, our DFT code's and VASP's mean charges of an element differed by 0.01 e in the median, and by about 0.3 e at most, in perchlorates, where our DFT code's match a calculation with all the electrons."}, "notes": ["A Bader charge is not an oxidation state: in a salt it's usually smaller, and in an alloy it also counts how the atoms share the space.", "Our own script averages the atoms' charges, and gives any maximum of the density on a bond between two like atoms of a non-metal or metalloid to those atoms.", "Electrons between the atoms, as in an electride, count as an atom's unless the density has a maximum there.", "The values leave out spin–orbit coupling."], "structure": {"cell": {"a": 4.257, "b": 20.637, "c": 4.276}, "sites": [["Sc", "4c", 0, 0.1912, 0.25], ["Zr", "4c", 0, 0.5569, 0.25], ["Zr", "4c", 0, 0.943, 0.25], ["Sb", "4c", 0, 0.3323, 0.25]], "relaxed_in": "r²SCAN", "starting_structure": "a calculated one from the Alexandria database"}, "values": {"mean_charges_e": {"Sc": 1.44, "Zr": 0.27, "Sb": -1.98}, "mean_basin_volumes_Å3": {"Sc": 13.6, "Zr": 21.1, "Sb": 38.2}}, "ground_state": {"method": "r²SCAN", "program": "our DFT code", "energy_above_hull_meV_per_atom": 0, "magnetic_order": "none"}, "run_times": {"this_property": ["Our DFT code, r²SCAN single point with Bader charges (8 atoms, 480 k-points): 42 s on 4 vCPUs (AMD EPYC)."]}}